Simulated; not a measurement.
{"material": "amorphous SiO₂/largely crystalline HfO₂ with an oxide layer of 75% Ra and 25% Y", "family": "dipole layers between amorphous silica and largely crystalline hafnia", "design": {"dopant": "Ra", "codopant": "Y", "share": 25}, "added_cations_1e14_per_cm2": {"Ra": 5.44, "Y": 1.81}, "method": "Learned potentials made this structure. NEP89 quenched the two films, and PET-MAD relaxed them, and then, with every mass set to 25 u, melted the middle of the stack at 5000 K, held it at 3200 K for 4.5 ps, cooled it to 1400 K in 9 ps and then to 100 K, and relaxed it. r²SCAN at 500 eV (PAW, Γ point, dipole correction) then relaxed it for up to 12 steps, towards 0.12 eV/Å. Atoms tagged 0 stayed where the potentials put them, and those tagged 2 moved as one body. The undoped stacks' and crystalline oxides' values were calculated beforehand in the DFT code, with the same PAW files. A threshold shift is the vacuum step of a blank, which is the same stack with a layer of HfO₂, less this stack's.", "check_against_measurements": "This method missed its check: for six elements, differences between mean shifts were 0.32 V off, where 0.25 was allowed and predicting no change gives 0.44. That supports a large change's direction, and not its size. The other quantities are unchecked. No measured shift was compared for Ra. Measured with Y alone, in other stacks: −0.14 V for 0.1 nm of its oxide, and −0.22 V for 0.7 nm (Zheng et al., IEEE Transactions on Electron Devices, 2022).", "limits": "There is no silicon channel, gate metal or fixed charge, and the layer was put at the interface by hand. The potentials have no explicit long-range electrostatics. PET-MAD's energies favour large dipoles more than r²SCAN's do, so it probably exaggerates differences between layers. The slab's free faces can set its gap. The melt's height is fixed by an assumed volume for each oxide, which the added thickness mostly repeats.", "note": "This is one small glass. Its step scatters from glass to glass by 0.6 to 1.2 V, depending on the layer, so only the mean of many is a prediction. A state's shares are as the DFT code divides it among the atoms, and another division would give other shares.", "zero_of_the_shifts": "The blank only adds HfO₂ to HfO₂, which should shift nothing, yet its vacuum step lies 0.26 ± 0.05 V from that of the stack with no layer, for an unknown cause. So the zero of these shifts is unsure by about that much, and those from the blank were mostly more negative than the measured ones.", "threshold_shift_of_all_cells_V": {"mean": -0.952, "standard_error": 0.089, "cells": 128, "mean_from_the_stack_with_no_layer": -0.687}, "r2SCAN": {"vacuum_step_hafnia_less_silica_eV": 1.882, "slab_gap_eV": 2.322, "highest_filled_state_shares": {"O": 0.91, "Si": 0.0, "Hf": 0.03, "Ra": 0.05, "Y": 0.01}, "lowest_empty_state_shares": {"O": 0.72, "Si": 0.26, "Hf": 0.0, "Ra": 0.01, "Y": 0.01}, "threshold_shift_V": -3.278, "largest_force_left_eV_per_angstrom": 0.063, "dopants": {"Ra": {"effective_coordination_number": 5.8, "oxygen_bond_angstrom": 2.776, "share_of_its_oxygens_on_Si": 0.26, "share_of_its_oxygens_on_Hf": 0.85}, "Y": {"effective_coordination_number": 4.22, "oxygen_bond_angstrom": 2.195, "share_of_its_oxygens_on_Si": 0.4, "share_of_its_oxygens_on_Hf": 0.7}}, "Si_O_Si_bridges": 45, "oxygens_on_one_Si": 6, "O_O_bonds": 0}, "structure_from_the_learned_potentials": {"cell_angstrom": [10.5, 10.5, 30.0], "elements": "O O Si O Si O O O O O Si Si O O O O O O O Si O O Si O O O O O Si O O O O Si O Si O Si O O Si O O O Si O O O Si O Si Si Si Si Si O O O O O O O O O Si Si Si Si O Si O Si O O O Hf O O O O O O O Hf Hf O O O O O Hf Hf O O O O O O Hf Hf O O Hf O Hf O O Hf Hf O Hf Hf O O Hf O Hf O O Hf O O O O O O Hf O Hf O O Hf O O O Hf O Hf Hf O O Hf Hf O O Ra O Ra Ra O O Y O O O Ra O Ra Ra Y O", "tags": "11101100100001111100010011001010101110101001101101000000001100000111111121221212111222211121221111211111122112211222122221212222112211121122211211111111111111111", "positions_angstrom": [[4.335, 2.287, 12.095], [10.235, 4.715, 9.604], [2.461, 0.313, 9.456], [2.556, 7.418, 8.761], [2.724, 2.056, 11.886], [9.518, 0.281, 13.471], [2.048, 0.667, 7.934], [3.734, 3.728, 6.0], [1.398, 9.625, 9.956], [0.396, 8.59, 7.716], [4.088, 7.032, 8.411], [5.14, 9.681, 6.882], [4.251, 5.845, 7.323], [2.112, 0.983, 12.88], [3.874, 10.124, 9.897], [6.88, 1.804, 12.997], [0.17, 7.409, 10.018], [9.303, 2.92, 13.721], [7.866, 5.01, 7.611], [4.957, 4.532, 6.685], [5.914, 10.472, 8.083], [8.182, 0.026, 9.489], [1.022, 4.642, 8.574], [4.654, 8.32, 7.621], [6.286, 1.616, 10.429], [6.224, 8.925, 10.189], [7.579, 8.41, 7.912], [7.849, 2.363, 8.351], [8.226, 2.686, 12.582], [9.134, 9.117, 5.84], [2.102, 3.531, 12.096], [1.551, 3.405, 7.662], [7.062, 4.401, 9.958], [1.189, 8.236, 9.064], [1.586, 8.181, 16.392], [10.175, 5.991, 10.632], [4.258, 8.112, 11.682], [7.139, 3.821, 8.431], [3.511, 5.671, 11.819], [9.204, 5.132, 5.468], [2.165, 4.917, 11.297], [6.347, 9.361, 5.806], [3.873, 10.435, 6.208], [2.234, 4.869, 9.674], [4.894, 9.427, 10.957], [7.524, 7.031, 5.725], [6.14, 6.164, 11.85], [2.298, 1.631, 10.357], [2.306, 0.413, 6.35], [5.281, 10.4, 12.182], [7.704, 5.474, 6.063], [7.001, 9.549, 8.906], [0.225, 5.644, 5.856], [2.143, 3.384, 6.12], [7.676, 8.526, 6.287], [5.615, 3.677, 7.902], [6.231, 4.824, 5.656], [2.024, 1.841, 5.617], [4.877, 6.528, 9.69], [8.722, 2.15, 11.074], [0.423, 7.21, 5.4], [0.58, 5.734, 7.45], [1.295, 9.807, 5.685], [1.266, 4.502, 5.291], [0.193, 8.676, 6.125], [4.717, 6.606, 11.274], [7.362, 5.239, 11.297], [7.816, 1.579, 9.824], [8.683, 6.181, 11.172], [0.664, 9.067, 15.396], [9.679, 8.592, 15.826], [5.714, 1.448, 11.942], [9.187, 6.668, 22.874], [0.555, 8.213, 20.728], [7.438, 9.42, 24.647], [5.69, 8.131, 24.268], [2.126, 10.087, 18.511], [2.192, 4.148, 22.684], [2.946, 4.403, 18.655], [3.941, 1.738, 24.706], [0.236, 0.203, 21.026], [4.409, 6.745, 16.679], [7.429, 5.262, 20.968], [9.194, 2.889, 24.272], [0.439, 0.304, 23.173], [5.695, 4.139, 22.687], [0.443, 1.738, 24.701], [7.637, 0.138, 21.01], [3.56, 5.523, 21.088], [4.427, 3.154, 20.45], [9.188, 8.132, 24.266], [9.157, 9.269, 20.63], [3.935, 9.422, 24.642], [7.439, 6.98, 24.694], [10.262, 5.651, 16.46], [5.568, 9.416, 18.778], [3.307, 8.267, 20.12], [2.66, 4.558, 16.114], [7.439, 5.549, 23.168], [1.108, 4.532, 17.412], [7.477, 8.075, 20.531], [6.113, 4.825, 18.597], [9.902, 1.518, 15.076], [8.428, 2.952, 19.387], [2.19, 10.149, 20.46], [3.936, 6.982, 24.694], [3.939, 4.177, 24.64], [2.396, 3.566, 20.468], [9.318, 4.363, 20.363], [0.435, 9.423, 24.638], [3.938, 5.551, 23.168], [7.289, 6.67, 19.123], [0.531, 3.68, 19.207], [7.443, 1.736, 24.709], [3.94, 0.304, 23.18], [0.441, 4.178, 24.635], [1.835, 6.842, 20.356], [5.693, 9.39, 22.689], [2.19, 6.67, 22.87], [5.694, 2.886, 24.274], [2.192, 1.418, 22.886], [8.403, 1.307, 16.235], [5.689, 6.664, 22.877], [7.836, 7.176, 17.285], [2.187, 9.394, 22.684], [9.192, 4.143, 22.684], [2.192, 2.89, 24.27], [5.692, 1.415, 22.892], [5.354, 8.751, 20.595], [4.134, 0.002, 21.074], [9.19, 1.418, 22.888], [7.441, 0.301, 23.181], [0.657, 5.279, 21.087], [1.266, 6.546, 18.462], [5.387, 6.824, 19.889], [2.188, 8.134, 24.263], [9.433, 9.037, 18.65], [5.413, 4.85, 20.575], [0.438, 5.553, 23.162], [7.444, 4.176, 24.642], [9.183, 9.393, 22.687], [4.381, 4.877, 17.301], [10.01, 7.387, 17.522], [0.44, 6.982, 24.69], [0.819, 5.708, 11.775], [7.867, 4.121, 16.433], [9.175, 5.904, 19.074], [10.377, 1.185, 18.477], [6.09, 1.5, 19.424], [0.393, 2.845, 16.355], [7.579, 4.179, 12.461], [0.523, 10.053, 12.38], [4.415, 9.939, 16.137], [2.184, 1.703, 20.089], [5.271, 3.468, 16.297], [7.007, 9.429, 16.061], [0.869, 0.174, 15.601], [2.762, 6.596, 14.588], [3.357, 1.628, 15.601], [3.57, 8.697, 17.658], [1.059, 8.656, 13.843]]}, "structure_after_r2SCAN": {"cell_angstrom": [10.5, 10.5, 30.0], "elements": "O O Si O Si O O O O O Si Si O O O O O O O Si O O Si O O O O O Si O O O O Si O Si O Si O O Si O O O Si O O O Si O Si Si Si Si Si O O O O O O O O O Si Si Si Si O Si O Si O O O Hf O O O O O O O Hf Hf O O O O O Hf Hf O O O O O O Hf Hf O O Hf O Hf O O Hf Hf O Hf Hf O O Hf O Hf O O Hf O O O O O O Hf O Hf O O Hf O O O Hf O Hf Hf O O Hf Hf O O Ra O Ra Ra O O Y O O O Ra O Ra Ra Y O", "tags": "11101100100001111100010011001010101110101001101101000000001100000111111121221212111222211121221111211111122112211222122221212222112211121122211211111111111111111", "positions_angstrom": [[4.352, 2.339, 11.972], [10.21, 4.693, 9.549], [2.459, 0.288, 9.475], [2.556, 7.418, 8.761], [2.752, 1.996, 11.895], [9.663, -0.016, 13.068], [2.048, 0.667, 7.934], [3.734, 3.728, 6.0], [1.406, 9.599, 9.95], [0.396, 8.59, 7.716], [4.088, 7.032, 8.411], [5.14, 9.681, 6.882], [4.251, 5.845, 7.323], [2.292, 0.844, 12.872], [3.869, 10.056, 9.861], [6.851, 1.855, 12.906], [0.196, 7.356, 9.973], [9.254, 2.537, 13.828], [7.866, 5.01, 7.611], [4.957, 4.532, 6.685], [5.914, 10.472, 8.083], [8.203, 0.017, 9.414], [1.022, 4.642, 8.574], [4.654, 8.32, 7.621], [6.298, 1.564, 10.36], [6.233, 8.914, 10.172], [7.579, 8.41, 7.912], [7.849, 2.363, 8.351], [8.288, 2.598, 12.59], [9.134, 9.117, 5.84], [2.074, 3.461, 12.077], [1.551, 3.405, 7.662], [7.053, 4.37, 9.959], [1.189, 8.236, 9.064], [1.46, 7.408, 16.344], [10.153, 5.965, 10.605], [4.3, 8.064, 11.674], [7.139, 3.821, 8.431], [3.482, 5.63, 11.773], [9.204, 5.132, 5.468], [2.135, 4.852, 11.29], [6.347, 9.361, 5.806], [3.873, 10.435, 6.208], [2.232, 4.836, 9.656], [4.897, 9.397, 10.952], [7.524, 7.031, 5.725], [6.115, 6.022, 11.862], [2.326, 1.613, 10.343], [2.306, 0.413, 6.35], [5.247, 10.422, 12.128], [7.704, 5.474, 6.063], [7.001, 9.549, 8.906], [0.225, 5.644, 5.856], [2.143, 3.384, 6.12], [7.676, 8.526, 6.287], [5.615, 3.677, 7.902], [6.231, 4.824, 5.656], [2.024, 1.841, 5.617], [4.889, 6.517, 9.676], [8.744, 2.128, 11.041], [0.423, 7.21, 5.4], [0.58, 5.734, 7.45], [1.295, 9.807, 5.685], [1.266, 4.502, 5.291], [0.193, 8.676, 6.125], [4.718, 6.544, 11.272], [7.405, 5.183, 11.312], [7.845, 1.554, 9.819], [8.64, 6.213, 11.055], [0.533, 8.19, 15.269], [9.556, 7.796, 15.774], [5.701, 1.464, 11.874], [9.091, 5.67, 22.884], [0.374, 7.164, 20.794], [7.342, 8.423, 24.658], [5.594, 7.134, 24.278], [2.082, 9.277, 18.502], [2.096, 3.15, 22.695], [2.861, 3.565, 18.627], [3.846, 0.74, 24.717], [0.143, -0.782, 21.026], [4.419, 5.902, 16.721], [7.351, 4.315, 20.977], [9.098, 1.892, 24.283], [0.343, -0.694, 23.184], [5.6, 3.142, 22.698], [0.347, 0.74, 24.712], [7.521, -0.841, 21.035], [3.45, 4.601, 21.099], [4.318, 2.278, 20.376], [9.092, 7.135, 24.277], [9.085, 8.317, 20.639], [3.839, 8.424, 24.652], [7.343, 5.983, 24.705], [10.181, 4.794, 16.452], [5.472, 8.525, 18.753], [3.188, 7.379, 20.106], [2.629, 3.802, 16.073], [7.343, 4.551, 23.178], [1.072, 3.71, 17.364], [7.388, 7.145, 20.502], [6.022, 3.955, 18.625], [9.876, 0.894, 14.926], [8.358, 2.082, 19.335], [2.119, 9.298, 20.452], [3.841, 5.985, 24.704], [3.843, 3.18, 24.65], [2.28, 2.704, 20.439], [9.246, 3.462, 20.347], [0.339, 8.426, 24.649], [3.842, 4.553, 23.178], [7.201, 5.732, 19.122], [0.453, 2.819, 19.118], [7.348, 0.738, 24.719], [3.844, -0.694, 23.19], [0.345, 3.181, 24.646], [1.749, 5.936, 20.357], [5.597, 8.393, 22.7], [2.094, 5.673, 22.88], [5.598, 1.888, 24.285], [2.096, 0.42, 22.896], [8.418, 0.481, 16.042], [5.593, 5.667, 22.888], [7.782, 6.255, 17.293], [2.091, 8.396, 22.694], [9.096, 3.145, 22.695], [2.096, 1.892, 24.28], [5.597, 0.417, 22.903], [5.284, 7.854, 20.582], [4.056, -0.911, 21.075], [9.094, 0.421, 22.899], [7.345, -0.696, 23.191], [0.61, 4.292, 21.074], [1.182, 5.716, 18.441], [5.288, 5.928, 19.926], [2.092, 7.137, 24.274], [9.354, 8.155, 18.64], [5.312, 3.955, 20.593], [0.343, 4.555, 23.173], [7.348, 3.179, 24.653], [9.088, 8.396, 22.698], [4.32, 4.024, 17.301], [9.919, 6.533, 17.473], [0.344, 5.985, 24.7], [0.772, 5.61, 11.73], [7.849, 3.231, 16.623], [9.092, 5.002, 19.087], [10.271, 0.317, 18.434], [6.057, 0.624, 19.491], [0.456, 1.98, 16.282], [7.859, 4.172, 12.446], [0.88, 9.594, 12.677], [4.253, 8.975, 16.029], [2.008, 0.838, 20.178], [5.205, 2.598, 16.326], [6.911, 8.576, 16.299], [0.79, -0.668, 15.12], [2.838, 5.905, 14.646], [3.244, 0.806, 15.751], [3.486, 7.844, 17.645], [0.929, 7.731, 13.738]]}, "run_times": ["melt and quench of 2 cells with the learned potential PET-MAD, 64 runs (161 atoms): 4,298 to 8,013 s each on 4 vCPUs (AMD EPYC).", "r²SCAN relaxation, 128 runs (161 atoms): 317 to 2,439 s each on 16 vCPUs (AMD EPYC, Intel Xeon).", "HSE06 single point, 4 runs (161 atoms): 705 to 939 s each on 16 vCPUs (AMD EPYC, Intel Xeon)."]}